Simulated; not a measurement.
{"formula": "La2Au3Al", "space_group": "Fmmm", "property": "relaxed structure and formation energy", "method": {"name": "r²SCAN", "program": "our DFT code", "known_error": "On alloys and other crystals with few anions or none in our tests, it missed measured formation enthalpies by 0.05 eV per atom and volumes by 1.5% on average. Its competing phases and elements may have used any of our builds. Put on one zero, their energies agreed within 0.13 meV per atom in nine of ten, but about one magnetic run in fifty ended in another state."}, "notes": ["A learned potential took the relaxation's first steps, and DFT finished it. No distortion of lower symmetry was looked for, except any that an order of spins or orbitals brings, so the crystal may be unstable against one.", "The values with spin–orbit coupling rest on a further run, with no atom moved. All the others leave it out. In our tests on six compounds, our DFT code and VASP differed by 0.01 eV per atom on average in the coupling's effect on the formation energy.", "The hull is built from a list of measured and predicted phases of these elements, in the same method. Most of those were relaxed by a learned potential and then loosely by DFT, which in a few left the potential's cell as it was.", "In our tests the cohesive energies of 22 transition metals missed by 0.4 eV per atom on average, and a compound carries its elements' errors in proportion.", "The states at the Fermi level are averaged over about 0.1 eV.", "A label such as La1 counts that element's sites, in the structure's order.", "The formation energy is relative to double hcp La, fcc Au and fcc Al."], "structure": {"cell": {"a": 7.652, "b": 9.327, "c": 16.239}, "sites": [["La", "8f", 0.25, 0.25, 0.25], ["La", "8g", 0.2376, 0, 0], ["Au", "8i", 0, 0, 0.1751], ["Au", "16m", 0, 0.2359, 0.4135], ["Al", "8i", 0, 0, 0.3342]], "relaxed_in": "r²SCAN", "before_relaxation": {"source": "a calculated one from the Alexandria database", "space_group": "Fmmm", "cell": {"a": 7.523, "b": 9.411, "c": 16.416}, "sites": [["La", "8f", 0.25, 0.25, 0.25], ["La", "8g", 0.2387, 0, 0], ["Au", "8i", 0, 0, 0.1748], ["Au", "16m", 0, 0.2359, 0.4136], ["Al", "8i", 0, 0, 0.3338]]}}, "values": {"formation_energy_eV_per_atom": -0.842, "energy_above_hull_meV_per_atom": 31, "cohesive_energy_eV_per_atom": 4.46, "band_gap_eV": 0.0, "states_at_fermi_level_per_eV_per_atom": 0.77, "unenhanced_sommerfeld_coefficient_mJ_per_K2_per_mol_of_atoms": 1.82, "density_g_per_cm3": 10.27, "volume_Å3_per_atom": 24.15, "magnetic_order": "none", "formation_energy_with_spin_orbit_eV_per_atom": -0.87, "band_gap_with_spin_orbit_eV": 0.0, "states_at_fermi_level_with_spin_orbit_per_eV_per_atom": 0.7, "dimensions_of_bonding": 3, "is_polar": false, "nearest_neighbours_Å": {"Au–Al": 2.55, "La–Au": 3.25}, "neighbours": {"La1": "8 Au (4 at 3.25 and 4 at 3.28 Å), 4 Al at 3.31 Å and 2 La at 3.83 Å", "La2": "10 Au (4 at 3.29 and 6 at 3.37 Å), 2 Al at 3.36 Å and 2 La at 3.64 and 4.02 Å", "Au1": "1 Al at 2.58 Å, 2 Au at 2.85 Å and 6 La (4 at 3.25 and 2 at 3.37 Å)", "Au2": "1 Al at 2.55 Å, 2 Au at 2.81 and 2.85 Å and 6 La (2 at 3.28, 2 at 3.29 and 2 at 3.37 Å)", "Al": "3 Au (2 at 2.55 and 1 at 2.58 Å) and 6 La (4 at 3.31 and 2 at 3.36 Å)"}, "lowest_mixture_of_other_formulas": [{"formula": "La3Au4", "space_group": "R-3", "share_of_atoms": 0.583, "formation_energy_eV_per_atom": -0.904, "structure_is_by_analogy": true}, {"formula": "LaAu2Al2", "space_group": "P4/nmm", "share_of_atoms": 0.417, "formation_energy_eV_per_atom": -0.83, "structure_is_by_analogy": true}], "energy_above_that_mixture_meV_per_atom": 31}, "notes_on_the_results": {"notes": ["Another structure of this formula, one from OQMD in space group Pmm2, lies 23 meV per atom below the crystal. That structure has a formation energy of −0.865 eV per atom and 24.3 Å³ per atom, and is listed with 6 atoms in its primitive cell. On its own mesh of k-points, that structure's gap is zero in r²SCAN.", "No lower state came from starting with parallel or opposed spins."]}, "run_times": {"relaxation_and_ground_state": ["The learned potential PET-MAD, first guess at the structure, which DFT may not use (12 atoms): 10 s on 4 vCPUs (AMD EPYC).", "Our DFT code, r²SCAN single point, 9 runs (12 atoms): from 19 s (128 k-points, light settings) to 93 s (128 k-points, spin-polarised, light settings) on 4 vCPUs (Intel Xeon), summing to 7.5 min.", "Our DFT code, r²SCAN single point, 8 runs (spin-polarised, light settings): from 12 s (12 atoms, 128 k-points) to 50 s (24 atoms, 64 k-points) on 16 vCPUs, summing to 4.4 min.", "Our DFT code, r²SCAN relaxation, 2 runs (12 atoms): 16 s (128 k-points, 6 steps) and 24 s (297 k-points, 4 steps) on 16 vCPUs (Intel Xeon).", "Our DFT code, r²SCAN single point with band energies (12 atoms, 189 k-points, bands at 137 k-points): 45 s on 16 vCPUs (Intel Xeon).", "Our DFT code, r²SCAN single point with density of states (12 atoms, 75 k-points, 600-point k-mesh for the density of states): 12 s on 16 vCPUs (Intel Xeon).", "Our DFT code, r²SCAN+SOC single point with density of states (12 atoms, 75 k-points, 600-point k-mesh for the density of states): 53 s on 16 vCPUs (Intel Xeon).", "Together these used 2.3 vCPU-hours."]}}